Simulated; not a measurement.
{"formula": "Ba2SrTeO6", "space_group": "R-3", "property": "point defect", "of": {"defect": "Ba vacancy"}, "method": {"name": "HSE06 supercell at one k-point, with the atoms held where r²SCAN left them after a search in PBEsol, and corrected for its size", "program": "VASP 6.6.1, with our DFT code for the band gap and the permittivities, and pydefect 0.10.1 for the correction", "known_error": "This sort of defect wasn't checked systematically, but donors' levels deeper than 0.1 eV were 0.3 eV from measured ones on average, and anion vacancies' 0.5 eV; it binds localised holes less deeply than our study in r²SCAN, by up to 2 eV in the widest gaps."}, "notes": ["Charges from +2 to −2 were calculated, in a supercell of 60 atoms whose images lie 10.4 Å apart. There, at one mean-value k-point, away from Γ, VASP relaxed 29 defect structures with PBEsol, and then, with r²SCAN, the best at each charge that the defect held. A relaxation stops, often at its first step in the second functional, once it is predicted to gain under 4 meV more in the first or 8 meV in the second, and that gain is counted. One that runs out of steps may have up to 50 meV left. The size correction (after Kumagai and Oba) uses a static permittivity of 15.0 to 19.5 by axis.", "VASP then ran HSE06 on three of the defect's structures and on the perfect cell, with the atoms held. Those are the states that were stable in r²SCAN or might become so, and the hybrid hasn't tested any other charge. The valence-band top is the perfect cell's highest level, moved by r²SCAN's step from its k-point to the true top, and the gap of 5.3 eV is HSE06's by our DFT code. These values leave out spin–orbit coupling, which hardly changes the ground state's gap.", "Only the nearest neighbours are listed, so longer bonds may be left out.", "The remaining notes are on the crystal's structure and ground state.", "The gap in r²SCAN is typically 20 to 30% too narrow, by our tests."], "caution": "Some of these results are doubtful; see the notes after them.", "structure": {"cell": {"a": 6.113, "c": 14.745}, "sites": [["Ba", "6c", 0, 0, 0.2516], ["Sr", "3a", 0, 0, 0], ["Te", "3b", 0, 0, 0.5], ["O", "18f", 0.0399, 0.4721, 0.2422]], "relaxed_in": "r²SCAN", "starting_structure": "a calculated one from the Materials Project"}, "values": {"host_band_gap_eV": 5.28, "stable_charges": [0, -1, -2], "further_charges_may_be_stable": true, "transition_levels": [{"charges": "0/-1", "above_valence_band_eV": null, "below_conduction_band_eV": null}, {"charges": "-1/-2", "above_valence_band_eV": 0.93, "below_conduction_band_eV": 4.35}]}, "ground_state": {"method": "r²SCAN", "program": "our DFT code", "energy_above_hull_meV_per_atom": 0, "magnetic_order": "none"}, "notes_on_the_results": {"notes": ["A hybrid can put a charge's structures and spins in another order than r²SCAN does, and tends to favour bonds between anions. So any other one that r²SCAN had relaxed was to be repeated too, if by r²SCAN's differences of energy it would come within 0.2 eV of being stable in HSE06, or within 0.8 eV where it has more such bonds than r²SCAN's choice. That added one run, at a charge of 0, but that changes none of the stable states.", "As the Fermi level rises through the gap, the defect's charge goes from 0 to −1, then −2. (−1/−2) lies 0.93 eV above the valence-band top and 4.35 eV below the conduction-band bottom. No positive state was found to be stable in the gap.", "At a charge of −2, its 12 nearest O (at first 2.78 to 3.36 Å away) move about 0.15 Å outwards. At a charge of −1, with one unpaired electron and 91% of the atoms' spin on two O, its 12 nearest O (at first 2.78 to 3.36 Å away) move by up to 0.3 Å outwards. At a charge of 0, one O atom nearby moves 1.1 Å, and then has 1 O at 1.53 Å, while one other O atom moves 0.6 Å.", "With self-interaction taken out, the study in r²SCAN traps a hole 1.37 eV from the valence-band top, at a charge of −1. Methods can differ by half an eV or more on such a carrier, even on one structure.", "At a charge of +2 and 0 at least one starting structure didn't settle, or rearranged the whole cell, and is left out. At a charge of 0 or above, the vacancy's holes can bond the anions around it in many ways. So further starting structures brought those anions together, or moved one towards the empty site. The most promising new structures, if any, were also relaxed in r²SCAN, and count where it finds them clearly lower. A still lower one isn't ruled out.", "The study in r²SCAN has these doubts, which the hybrid hasn't tested. With the Fermi level at the valence-band top, Sr on Ba's site and a distant vacancy of Sr together may cost less, so there this vacancy may turn into such a pair.", "The charge −1 is stable by only 0.08 eV, which is within this method's error, so it may not be stable at all. HSE06 often makes so wide a gap too narrow, by a few tenths of an eV or, in the widest, by over 2 eV, so levels may lie further from one edge or both than is given, and one just inside the true gap may be missed.", "Separate calculations, on this crystal or similar ones, suggest that, at a charge of 0, the vacancy may have a lower structure than this search found, in which an atom of another element has left its own site for the empty one. So the values that this is estimated to change most aren't given, and others may be off by some tenths of an eV. The other values and notes are for the structures that were found, which may persist behind a barrier that wasn't calculated."]}, "run_times": {"this_property": ["Our DFT code, r²SCAN single point (10 atoms, 4×4×4 k-mesh): 6 s on 4 vCPUs (AMD EPYC).", "Our DFT code, HSE06 single point with band energies (10 atoms, 3×3×3 k-mesh, bands at 4 k-points): 30 s on 16 vCPUs (AMD EPYC).", "Our DFT code, r²SCAN single point with band energies (10 atoms, 5×5×5 k-mesh, bands at 4 k-points): 7 s on 4 vCPUs (AMD EPYC).", "Our DFT code, r²SCAN DFPT Γ-point phonons, permittivity and Born charges with their ground state (10 atoms, 4×4×4 k-mesh, further k-points of its own for the field's response): 24 s on 16 vCPUs (AMD EPYC).", "pydefect, finite-size charge corrections, 32 runs: 2 to 4 s each on 4 vCPUs, summing to 79 s.", "Its runs, timed or not, include those on the perfect crystal, and the semilocal search for the defect's structures."]}}